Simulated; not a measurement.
{"formula": "CaHAsO4·2H2O", "space_group": "Cc", "property": "band gap under pressure", "method": {"name": "r²SCAN+rVV10, from cells of slightly less and more volume with the shape and atoms relaxed, at 0 K", "program": "dft", "known_error": "In our tests of r²SCAN on nine mostly stiff crystals without moments, the gap's dE/d ln V was on average 1.0 eV from the measured one and its dE/dP 7 meV per GPa, though a soft crystal's error per GPa can be many times that."}, "notes": ["Its molecules, chains or layers are only weakly bound to one another, so the modulus, and any slope per GPa, is rough.", "The remaining notes are on the crystal's structure and ground state.", "The gap in r²SCAN+rVV10 is typically 20 to 30% too narrow, by our tests."], "caution": "The crystal's structure or ground state is in some doubt; see the notes after the results.", "values": {"gap_slope_with_pressure_meV_per_GPa": 46.1, "gap_slope_with_log_volume_eV": -2.31, "least_direct_gap_slope_with_log_volume_eV": -2.49, "hydrostatic_bulk_modulus_GPa": 50.2}, "structure": {"cell": {"a": 6.506, "b": 15.32, "c": 5.922, "beta": 121.09}, "sites": [["Ca", "4a", 0, 0.1714, 0], ["H", "4a", 0.0929, 0.4337, 0.1073], ["H", "4a", 0.2487, 0.0095, 0.3468], ["H", "4a", 0.2353, 0.085, 0.5176], ["H", "4a", 0.2625, 0.4899, 0.7695], ["H", "4a", 0.2982, 0.3344, 0.9051], ["As", "4a", 0.4806, 0.1753, 0.9844], ["O", "4a", 0.0878, 0.2792, 0.3113], ["O", "4a", 0.2363, 0.374, 0.7485], ["O", "4a", 0.2505, 0.0737, 0.3628], ["O", "4a", 0.2514, 0.4466, 0.2585], ["O", "4a", 0.2633, 0.1012, 0.8289], ["O", "4a", 0.374, 0.2494, 0.109]], "relaxed_in": "r²SCAN+rVV10", "starting_structure": "a measured one from the Crystallography Open Database"}, "ground_state": {"method": "r²SCAN+rVV10", "program": "dft", "energy_above_hull_meV_per_atom": 1, "band_gap_eV": 5.02, "magnetic_order": "none"}, "notes_on_the_results": {"notes": ["With 2% less and more volume (steps of 0.02 in ln V), and the shape and atoms relaxed, the pressure changes by +1.05 and −0.96 GPa, which is a bulk modulus of 50.2 GPa. Each 1% of volume changes a by 0.37%, b by 0.16% and c by 0.37%, and the angles too.", "The r²SCAN+rVV10 gap changes by +47 meV when squeezed and by −46 meV when stretched, so dE/d ln V is −2.31 eV and dE/dP is 46.1 meV per GPa.", "The least direct gap changes by +50 meV when squeezed and by −49 meV when stretched, so its dE/d ln V is −2.49 eV and its dE/dP is 49.5 meV per GPa.", "The remaining notes are on the crystal's structure and ground state.", "Learned potentials relaxed some other structures of this formula and put them higher, and DFT didn't calculate them, so one may still be lower."]}, "run_times": {"this_property": ["r²SCAN+rVV10 relaxation in a fixed cell, 7 runs (26 atoms, 168 k-points): from 16 s (1 step) to 54 s (7 steps) on 16 vCPUs (AMD EPYC), summing to 4.5 min.", "r²SCAN+rVV10 single point with band energies, 3 runs (26 atoms, 40 k-points, bands at 64 k-points): 14 to 19 s each on 16 vCPUs (AMD EPYC), summing to 48 s.", "Together these used 85 vCPU-minutes."]}}